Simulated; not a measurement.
{"formula": "La2Mg5Ag5", "space_group": "Pmmm", "property": "plasma frequency and Fermi velocity", "method": {"name": "r²SCAN", "program": "The DFT code and BoltzTraP2 26.3.1", "known_error": "In our tests on 28 metals, its plasma frequencies missed the measured ones by 13% in the median and were mostly too high, most of all in the magnets Fe and FeSn, at 1.7 and 2.6 times the measured."}, "notes": ["BoltzTraP2 interpolated the bands from 6270 irreducible k-points. The sums over the Fermi surface are at 300 K, without spin–orbit coupling. The plasma frequency is Drude's, unscreened. All electrons are taken to have one mean free path λ, which isn't calculated. Correlations that make electrons heavier are left out."], "structure": {"cell": {"a": 4.696, "b": 5.838, "c": 9.886}, "sites": [["La", "1a", 0, 0, 0], ["La", "1g", 0, 0.5, 0.5], ["Mg", "1d", 0.5, 0, 0.5], ["Mg", "4v", 0.5, 0.2509, 0.2399], ["Ag", "1f", 0.5, 0.5, 0], ["Ag", "2q", 0, 0, 0.3324], ["Ag", "2r", 0, 0.5, 0.1663]], "relaxed_in": "r²SCAN", "starting_structure": "a calculated one from the Alexandria database"}, "values": {"plasma_frequency_eV": 3.92, "rms_fermi_velocity_1e5_m_per_s": 4.54, "resistivity_times_mean_free_path_1e-16_ohm_m2": 16.1, "lowest_plasma_frequency_eV": 3.57, "highest_plasma_frequency_eV": 4.42, "resistivity_times_mean_free_path_along_best_axis_1e-16_ohm_m2": 12.8, "resistivity_times_mean_free_path_along_worst_axis_1e-16_ohm_m2": 19.9}, "ground_state": {"method": "r²SCAN", "program": "dft", "energy_above_hull_meV_per_atom": 7, "magnetic_order": "none"}, "notes_on_the_results": {"notes": ["The plasma frequency is 4.42 eV along a, 3.71 along b and 3.57 along c, with a root mean square of 3.92. On their own k-mesh, these sums have 0.64 states per eV and atom at the Fermi level.", "The resistivity times λ is 12.8 × 10⁻¹⁶ Ω m² along a, 17.2 along b and 19.9 along c, with a harmonic mean of 16.1."]}, "run_times": {"this_property": ["r²SCAN single point with band energies, 18 runs (12 atoms, 180 k-points): from 11 s (bands at 60 k-points) to 46 s (bands at 1,045 k-points) on 16 vCPUs, summing to 9.8 min.", "BoltzTraP2, band interpolation and Boltzmann transport, 5 runs (12 atoms, 8 bands): from 3 s (60 irreducible k-points) to 36 s (2,254 irreducible k-points) on 4 vCPUs (AMD EPYC), summing to 58 s.", "BoltzTraP2, band interpolation and Boltzmann transport (12 atoms, 8 bands, 6,270 irreducible k-points): 2.6 min on 32 vCPUs (AMD EPYC).", "Together these used 4.1 vCPU-hours."]}}